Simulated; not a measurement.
{"formula": "BiPd2Se3", "space_group": "P-3m1", "property": "electric field gradients and quadrupole couplings", "method": {"name": "r²SCAN", "program": "dft", "known_error": "In our tests on 74 crystals, 83 quadrupole couplings of various elements lay typically 10% from the measured ones, and within 25% four times in five, though small ones can be far off."}, "notes": ["The gradients are for atoms at rest. Vzz is the tensor's principal value of largest size. A coupling is the size of eQVzz/h, for the isotope's tabulated quadrupole moment Q (Stone, IAEA, INDC(NDS)-0833, 2021, and for Bi arXiv:2503.19488). A site's number counts its element's sites in the structure's order. The gradients are calculated with harder PAW data than usual, which can change the gradients at elements other than Bi by about a tenth.", "Spin–orbit coupling is left out, which can move the gradients at and beside Bi. In our tests it moved some heavy elements' by next to nothing, and Bi's in Bi₂Se₃ by over half."], "caution": "Some of these results are doubtful; see the notes after them.", "structure": {"cell": {"a": 7.717, "c": 5.196}, "sites": [["Bi", "2d", "1/3", "2/3", 0.3674], ["Pd", "1a", 0, 0, 0], ["Pd", "3e", 0.5, 0, 0], ["Se", "6i", 0.1755, 0.8245, 0.7622]], "relaxed_in": "r²SCAN", "starting_structure": "a guess, made by putting other elements into a known structure and scaling its cell"}, "values": {"sites": {"Bi": {"Vzz_1e21_V_per_m2": -1.4, "asymmetry": 0.0, "Vzz_axis": "along c", "isotope": "209Bi", "quadrupole_coupling_size_MHz": 14.2, "highest_NQR_line_MHz": 2.37}, "Pd1": {"Vzz_1e21_V_per_m2": null}, "Pd2": {"Vzz_1e21_V_per_m2": null}, "Se": {"Vzz_1e21_V_per_m2": -6.35, "asymmetry": 0.27}}}, "ground_state": {"method": "r²SCAN", "program": "dft", "energy_above_hull_meV_per_atom": 59, "magnetic_order": "none"}, "notes_on_the_results": {"notes": ["In 10²¹ V/m², Vzz comes out as −1.39 (asymmetry 0.00) at Pd1 and +5.67 (asymmetry 0.21) at Pd2. That isn't given as a value, since it's what is left of large parts that cancel, on which our codes have disagreed.", "At Bi, a coarser mesh of k-points changes the gradient by 18%.", "By Löwdin's projections, Bi's p orbital along the axis of Vzz holds 0.89 electrons, and the two across it 0.89 each on average. These counts move charge from anions to cations, so they compare only between sites with like neighbours, and to about 0.03 electron. In our tests an imbalance of under 0.2 electron followed the gradient poorly.", "At Se, a coarser mesh of k-points may change the gradient by up to a quarter, or by 0.04 × 10²¹ V/m² where it is small."]}, "run_times": {"this_property": ["r²SCAN single point with electric field gradients, 2 runs (12 atoms, 800 eV cutoff): 27 s (480 k-points) and 34 s (900 k-points) on 16 vCPUs (Intel Xeon).", "r²SCAN single point (12 atoms, 480 k-points): 14 s on 16 vCPUs (Intel Xeon).", "Together these used 20 vCPU-minutes."]}}